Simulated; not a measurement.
{"formula": "Be4(P2S6)3", "space_group": "C2/m", "property": "relaxed structure and formation energy", "method": {"name": "r²SCAN+rVV10", "program": "dft", "known_error": "On layered crystals in our tests, it missed measured formation enthalpies by 0.08 eV per atom and volumes by 1.9% on average. Its competing phases and elements may have used any of our builds. Put on one zero, their energies agreed within 0.13 meV per atom in nine of ten, but about one magnetic run in fifty ended in another state."}, "notes": ["A learned potential took the relaxation's first steps, and DFT finished it. No distortion of lower symmetry was looked for, except any that an order of spins or orbitals brings, so the crystal may be unstable against one.", "The hull is built from a list of measured and predicted phases of these elements, in the same method. Most of those were relaxed by a learned potential and then loosely by DFT, which in a few left the potential's cell as it was.", "A label such as P1 counts that element's sites, in the structure's order.", "The formation energy is relative to hcp Be, black P (measured enthalpies usually start from red P or else from white P, which lies higher) and orthorhombic S₈.", "Our list of phases has no other structure of this formula, so none was compared.", "The gap in r²SCAN+rVV10 is typically 20 to 30% too narrow, by our tests."], "values": {"formation_energy_eV_per_atom": -0.498, "energy_above_hull_meV_per_atom": 7, "cohesive_energy_eV_per_atom": 3.79, "band_gap_eV": 2.0, "gap_is_direct": false, "least_direct_gap_eV": 2.02, "density_g_per_cm3": 2.3, "volume_Å3_per_atom": 20.59, "magnetic_order": "none", "dimensions_of_bonding": 2, "is_polar": false, "nearest_neighbours_Å": {"P–S": 2.0, "Be–S": 2.08}, "neighbours": {"Be": "4 S (1 at 2.08, 2 at 2.13 and 1 at 2.21 Å) [BeS₄ tetrahedron, angles 106 to 114°]", "P1": "3 S (2 at 2.00 and 1 at 2.08 Å) and 1 P at 2.18 Å", "P2 and P3": "4 S at 2.00 to 2.13 Å", "S1": "1 P at 2.08 Å and 2 Be at 2.21 Å", "S2 and S3": "2 P at 2.10 to 2.13 Å (85 to 86° apart)", "S4, S5 and S6": "1 P at 2.00 Å and 1 Be at 2.08 to 2.13 Å"}, "shortest_distances_of_other_pairs_Å": {"Be–Be": 3.45}, "lowest_mixture_of_other_formulas": [{"formula": "P4S9", "space_group": "P2_1/c", "share_of_atoms": 0.464, "formation_energy_eV_per_atom": -0.213, "structure_is_from": "the Materials Project"}, {"formula": "BeS", "space_group": "F-43m", "share_of_atoms": 0.286, "formation_energy_eV_per_atom": -1.237, "structure_is_from": "the Materials Project"}, {"formula": "P4S10", "space_group": "P-1", "share_of_atoms": 0.25, "formation_energy_eV_per_atom": -0.209, "structure_is_from": "the Materials Project"}], "energy_above_that_mixture_meV_per_atom": 7}, "structure": {"cell": {"a": 17.899, "b": 10.143, "c": 6.408, "beta": 97.63}, "sites": [["Be", "8j", 0.1228, 0.1699, 0.1794], ["P", "4i", 0.0253, 0, 0.8545], ["P", "4i", 0.2704, 0, 0.1202], ["P", "4i", 0.3702, 0, 0.8018], ["S", "4i", 0.0779, 0, 0.3385], ["S", "4i", 0.2511, 0, 0.7847], ["S", "4i", 0.3887, 0, 0.1373], ["S", "8j", 0.0835, 0.1686, 0.8503], ["S", "8j", 0.0865, 0.3423, 0.3274], ["S", "8j", 0.2398, 0.1672, 0.2519]], "relaxed_in": "r²SCAN+rVV10", "before_relaxation": {"source": "a guess, made by putting other elements into another crystal's structure, and relaxing or resizing it with learned potentials", "space_group": "C2/m", "cell": {"a": 18.433, "b": 10.222, "c": 6.798, "beta": 95.65}, "sites": [["Be", "8j", 0.119, 0.1685, 0.1625], ["P", "4i", 0.0259, 0, 0.8613], ["P", "4i", 0.2651, 0, 0.1122], ["P", "4i", 0.3701, 0, 0.8207], ["S", "4i", 0.073, 0, 0.3164], ["S", "4i", 0.2542, 0, 0.7974], ["S", "4i", 0.38, 0, 0.1363], ["S", "8j", 0.0829, 0.1669, 0.8553], ["S", "8j", 0.0857, 0.3435, 0.3006], ["S", "8j", 0.2317, 0.1649, 0.2348]]}}, "notes_on_the_results": {"notes": ["Through its 4 S, Be shares corners with 1 Be (Be–S–Be 103°) and 4 P. Through its 3 S, P1 shares corners with 4 Be. Through their 4 S, P2 and P3 each share an edge with 1 P, and corners with 2 Be.", "The strongest bonds, judged by their lengths, form layers, and the shortest contact between those is P–S at 3.56 Å.", "No moments survive from a start with parallel spins.", "The band gap is indirect, from the zone-boundary point k = (1, 0, 0) to the zone-boundary point k = (0, 0, 0.5). The least direct gap lies at the zone-boundary point k = (0, 0, 0.5). Here k is in the reciprocal axes of the conventional cell."]}, "run_times": {"relaxation_and_ground_state": ["The learned potential PET-MAD, first guess at the structure, which DFT may not use (28 atoms): 17 s on 4 vCPUs (AMD EPYC).", "r²SCAN+rVV10 single point (28 atoms, 24 k-points, spin-polarised): 20 s on 16 vCPUs (Intel Xeon).", "r²SCAN+rVV10 relaxation, 2 runs (28 atoms): 14 s (75 k-points, 2 steps) and 17 s (24 k-points, 9 steps) on 16 vCPUs (Intel Xeon).", "r²SCAN+rVV10 single point with band energies, 2 runs (28 atoms, 24 k-points): 9 s (bands at 36 k-points) and 9 s (bands at 10 k-points) on 16 vCPUs.", "Together these used 20 vCPU-minutes."]}}